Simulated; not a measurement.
{"formula": "PrCoGe3", "space_group": "I4mm", "property": "relaxed structure and formation energy", "method": {"name": "r²SCAN", "program": "our DFT code", "known_error": "On compounds of trivalent lanthanides with 4f in the core in our tests, it missed measured volumes by 1.5% and five formation enthalpies by 0.1 eV per atom on average. Its competing phases and elements may have used one too. Put on one zero, their energies agreed within 0.13 meV per atom in nine of ten, but about one magnetic run in fifty ended in another state."}, "notes": ["A learned potential took the relaxation's first steps, and DFT finished it. No distortion of lower symmetry was looked for, except any that an order of spins or orbitals brings, so the crystal may be unstable against one.", "The hull is built from a list of measured and predicted phases of these elements, in the same method. Most of those were relaxed by a learned potential and then loosely by DFT, which in a few left the potential's cell as it was.", "The states at the Fermi level are averaged over about 0.1 eV.", "A label such as Ge1 counts that element's sites, in the structure's order.", "The formation energy is relative to double hcp Pr, ferromagnetic fcc Co (lower in r²SCAN than its usual form) and diamond Ge.", "Pr is calculated as trivalent, with its 4f electrons held in the core, so their moment and levels are left out. Its PAW file is pslibrary's, regenerated with an added f projector that was set by agreement with VASP.", "Holding 4f in the core leaves false steps in formation energy from one lanthanide to the next. The energy above the hull mostly cancels these steps. r²SCAN puts the magnetic metals Cr, Fe and Co too low in energy beside many of their compounds, so one that has been made can seem unstable, most of all where that element is among its competing phases. In our tests, the formation energies of CoSb, Co₂P, Zr₂Co, HfCo₂, FeGe, FeSi and Cr₃Si lay about 0.1 to 0.2 eV per atom above measured ones, but those of Pt's alloys with Cr or Fe (CrPt₃, FePt, FePt₃ and Fe₃Pt) lay about as far below. A frozen 4f shell overstates the lanthanides' contraction. In our r²SCAN tests against measured cells, insulators' volumes were typically 2% too large with Pr or Nd and 1 to 2% too small with Dy to Tm, against 0.5% too large with Y, La or Lu."], "caution": "Some of these results are doubtful; see the notes after them.", "structure": {"cell": {"a": 4.315, "c": 9.836}, "sites": [["Pr", "2a", 0, 0, 0], ["Co", "2a", 0, 0, 0.3337], ["Ge", "2a", 0, 0, 0.5655], ["Ge", "4b", 0, 0.5, 0.2416]], "relaxed_in": "r²SCAN", "before_relaxation": {"source": "a calculated one from the Materials Project", "space_group": "I4mm", "cell": {"a": 4.308, "c": 9.841}, "sites": [["Pr", "2a", 0, 0, 0], ["Co", "2a", 0, 0, 0.3339], ["Ge", "2a", 0, 0, 0.5654], ["Ge", "4b", 0, 0.5, 0.2417]]}}, "values": {"formation_energy_eV_per_atom": -0.522, "energy_above_hull_meV_per_atom": 0, "band_gap_eV": 0.0, "states_at_fermi_level_per_eV_per_atom": 0.34, "unenhanced_sommerfeld_coefficient_mJ_per_K2_per_mol_of_atoms": 0.8, "density_g_per_cm3": 7.58, "volume_Å3_per_atom": 18.31, "magnetic_order_without_4f_moments": "none", "dimensions_of_bonding": 3, "is_polar": true, "nearest_neighbours_Å": {"Co–Ge": 2.28, "Pr–Ge": 3.12}, "neighbours": {"Pr": "12 Ge (4 at 3.12, 4 at 3.21 and 4 at 3.33 Å) and 5 Co (1 at 3.28 and 4 at 3.46 Å)", "Co": "5 Ge (1 at 2.28 and 4 at 2.34 Å) and 5 Pr (1 at 3.28 and 4 at 3.46 Å)", "Ge1": "1 Co at 2.28 Å, 4 Ge at 2.77 Å and 4 Pr at 3.12 Å", "Ge2": "2 Co at 2.34 Å (134° apart), 6 Ge (2 at 2.77 and 4 at 3.05 Å) and 4 Pr (2 at 3.21 and 2 at 3.33 Å)"}, "lowest_mixture_of_other_formulas": [{"formula": "PrCoGe2", "space_group": "Cmcm", "share_of_atoms": 0.8, "formation_energy_eV_per_atom": -0.629, "structure_is_from": "the Materials Project"}, {"formula": "Ge", "share_of_atoms": 0.2}], "energy_above_that_mixture_meV_per_atom": -19}, "measured": ["Measurements find no magnetic order, down to 0.03 K, on a single crystal (Kawai, thesis, 2008). The calculation holds the 4f electrons of Pr in the core, and so leaves out their moments.", "The measured effective moment of the f ion is 3.52 μB, up to 300 K, by a Curie–Weiss fit of susceptibility, on a polycrystal (Skokowski et al., arXiv:2003.13131, 2020)."], "notes_on_the_results": {"notes": ["Learned potentials relaxed some other structures of this formula and put them higher, and DFT didn't calculate them, so one may still be lower. The nearest is in space group Cmmm, and is estimated to lie about 40 meV per atom higher.", "The relaxed crystal is itself among the listed phases, one from the Materials Project, and the Materials Project or the COD lists a sample in its space group.", "No lower state came from starting with parallel or opposed spins."]}, "run_times": {"relaxation_and_ground_state": ["The learned potential PET-OMat, first guess at the structure, which DFT may not use (5 atoms): 9 s on 4 vCPUs (AMD EPYC).", "Our DFT code, r²SCAN single point, 11 runs: from 7 s (5 atoms, 400 k-points, light settings) to 35 s (10 atoms, 216 k-points, spin-polarised, light settings) on 4 vCPUs (AMD EPYC), summing to 2.6 min.", "Our DFT code, r²SCAN single point (10 atoms, 256 k-points, spin-polarised, light settings): 46 s on 16 vCPUs (AMD EPYC).", "Our DFT code, r²SCAN relaxation (5 atoms, 400 k-points, 4 steps): 12 s on 4 vCPUs (AMD EPYC).", "Our DFT code, r²SCAN single point with band energies (5 atoms, 512 k-points, bands at 210 k-points): 20 s on 4 vCPUs (AMD EPYC).", "Together these used 25 vCPU-minutes."]}}